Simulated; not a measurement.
{"formula": "BaPd2P2", "space_group": "P4/mmm", "property": "surface energy and work function", "of": {"face": "(1 0 0)", "terminations": ["BaPd, with PdP2 at 2.14 Å beneath it as cut", "PdP2, with BaPd at 2.14 Å beneath it as cut"]}, "method": {"name": "r²SCAN on a slab", "program": "dft", "known_error": "In our r²SCAN tests, work functions were 0.2 eV too low on average and up to 0.7 (37 faces of 16 crystals), and five elements' mean surface energies within 21% of measurement; compounds' are untested."}, "notes": ["The surface stress is rough: in our test on one face of a metal, it went from 0.8 to 1.9 N/m with the mesh and the thickness.", "The cut breaks 16.3 Ba–P (3.46 Å), 8.2 Pd–P (2.44 Å) and 8.2 Pd–Pd (3.02 Å) bonds per nm², for the two new faces together.", "The slab's two sides differ, so its energy and stress are their means, and any pair of numbers is in the order of the terminations.", "The slab is bare and stoichiometric. A learned potential (PET-OMat) chose its cut and starting positions, from which r²SCAN relaxed it, with its middle held. A reconstruction may have been missed, and no other thickness was tried."], "caution": "The crystal's structure or ground state is in some doubt; see the notes after the results.", "structure": {"cell": {"a": 4.277, "c": 5.727}, "sites": [["Ba", "1a", 0, 0, 0], ["Pd", "2e", 0, 0.5, 0.5], ["P", "2h", 0.5, 0.5, 0.2931]], "relaxed_in": "r²SCAN", "starting_structure": "a calculated one from the Materials Project", "slab": {"atoms": 20, "thickness_A": 17.1, "surface_cell": {"a": 4.28, "b": 5.73, "gamma": 90.0}}}, "values": {"mean_surface_energy_J_per_m2": 1.18, "work_function_eV": [2.94, 5.36], "mean_tensile_surface_stress_averaged_over_directions_N_per_m": 0.5, "outer_atoms_move_out_from_slab_middle_A": [{"Ba": -0.17, "Pd": -0.13}, {"Pd": 0.25, "P": -0.01}]}, "ground_state": {"method": "r²SCAN", "program": "dft", "energy_above_hull_meV_per_atom": 0, "magnetic_order": "none"}, "notes_on_the_results": {"notes": ["Another cut of this face gives 1.0 J/m².", "The remaining notes are on the crystal's structure and ground state.", "Learned potentials relaxed some other structures of this formula and put them higher, and DFT didn't calculate them, so one may still be lower."]}, "run_times": {"this_property": ["The learned potential PET-OMat, first guess at the structure, which DFT may not use (5 atoms): 11 s on 4 vCPUs (Intel Xeon).", "The learned potential PET-OMat, screening and relaxations of candidate slabs, 3 runs (at most 112 atoms): from 36 s (1 face) to 3.9 min (12 faces) on 16 vCPUs (AMD EPYC), summing to 5.1 min.", "r²SCAN relaxation in a fixed cell, 5 runs (cell with vacuum): from 25 s (30 atoms, 36 k-points, 4 steps) to 98 s (25 atoms, 54 k-points, 6 steps) on 16 vCPUs (AMD EPYC), summing to 4.7 min.", "r²SCAN single point, 8 runs: from 14 s (10 atoms, 972 k-points) to 93 s (50 atoms, 52 k-points, cell with vacuum) on 16 vCPUs (AMD EPYC), summing to 5.5 min.", "r²SCAN single point, 2 runs (5 atoms): 44 s (2,080 k-points) and 46 s (1,976 k-points) on 4 vCPUs.", "Together these used 4.2 vCPU-hours.", "These runs were for 5 cuts of its faces together."]}}